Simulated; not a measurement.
{"guest": "H", "face": "TiSi(210)", "about": "H in place of Ti, from the face inwards. That bears on whether it gathers at the face of a growing film of TiSi, or is buried in it. The face was cut from the crystal with a = 6.52, b = 3.63, c = 4.99 Å, with Si and Ti outermost.", "method": "Plane-wave PAW DFT in VASP 6.6.1, with its usual datasets at 450 eV. rev-vdW-DF2 made the structures, from the proposals of the learned potential PET-MAD. RPBE, BEEF-vdW and r²SCAN+rVV10 are single points on those, with all lengths scaled to each one's own lattice. The face is an ideal one, in a small cell with no other defect, and energies are electronic unless they say otherwise. The slab is Ti40Si40, 10.6 Å thick with its lowest 24 atoms held, in a cell of 0.97 nm² by 24 Å. Its k-mesh is 2×2 shifted for structures and 3×4 shifted for energies, which are extrapolated from a Gaussian smearing of 0.2 eV, and have a dipole correction. The slab's runs have no spin, and each state was tested for a magnet from one start in rev-vdW-DF2. Against rev-vdW-DF2's, lengths are +1.0% in RPBE, +0.1% in BEEF-vdW, -0.2% in r²SCAN+rVV10. The guest is counted from ½ H2, in the gas, and the atom that it replaces from solid Ti, which needn't be in equilibrium with this compound.", "search": "One Ti atom was replaced in each of 4 of its planes. At each site, PET-MAD relaxed 32 starts up to 1.5 Å off the site, and DFT the lowest one or two that stayed within 2.4 Å of it and left the other atoms on theirs. Any structure in which whole planes of the film had slid was set aside, even if lower, since these values are for the unfaulted film. The guest may be lower between the atoms, on top of the face, or where a neighbour has filled the site, none of which is sought here, and nor is any barrier.", "known_errors": ["Our check against measurements, mostly quoted ones, had only lone atoms in pure metals, with no halogen and only two on a lattice site. It added the interstitials' zero-point energies. For the deepest H's energy against the enthalpy of solution in the bulk, in 14 cases (H), rev-vdW-DF2 was off by a mean 0.11 eV (24% of their mean size), and by 21% in the changes between them, which met our mark. The first figure is 42% in RPBE, 52% in BEEF-vdW and 23% in r²SCAN+rVV10. For the face's state against the deepest, beside the enthalpy of segregation, in 15 cases (C, S, Si and H), rev-vdW-DF2 was off by a mean 0.29 eV (23% of their mean size), and by 56% in the changes between them, which missed our mark. The first figure is 25% in RPBE, 25% in BEEF-vdW and 30% in r²SCAN+rVV10. Those on a lattice site were off by 0.70 eV (50%) and 0.75 eV (79%), against measurements that we had marked beforehand as weak.", "In random samples, the differences between a case's states and tops moved by a mean 0.01 eV (1% of their mean size) and at most 0.10 eV, in 174 cases, with two more k-points each way in rev-vdW-DF2. Lone atoms' formation energies then moved by a mean 0.01 eV (1% of their mean size) and at most 0.14 eV, in 171 cases. The Bader charges' grid wasn't tested.", "Our DFT code, a second code with its own datasets, differed on the energies between states and tops by a mean 0.02 eV (1% of their mean size) and at most 0.14 eV, in 122 cases, and in r²SCAN+rVV10 by a mean 0.02 eV (1% of their mean size) and at most 0.15 eV, in 122 cases. It didn't repeat the formation energies.", "On lattice sites, a larger slab moved those differences in rev-vdW-DF2 by a mean 0.11 eV (13% of their mean size) and at most 0.53 eV, in 18 cases, and the formation energies by a mean 0.09 eV (5% of their mean size) and at most 0.59 eV, in 20 cases.", "Between the atoms, a larger slab moved those differences in rev-vdW-DF2 by a mean 0.08 eV (4% of their mean size) and at most 0.37 eV, in 9 cases, and the formation energies by a mean 0.05 eV (4% of their mean size) and at most 0.20 eV, in 9 cases.", "With three times the starts, on the same potential, 1 of 119 states and 1 of 15 tops were new or over 0.05 eV lower."], "sites": [{"site_under_the_outermost_atoms_Å": 0.4, "the_guest_lies": "at the side of the vacancy, whose own cost these energies include", "formation_energy_eV": {"rev-vdW-DF2": 1.96, "RPBE": 2.1, "BEEF-vdW": 2.11, "r²SCAN+rVV10": 2.17, "range": "0.21 eV, 10% of their mean size", "signs": "agree"}, "energy_over_that_at_5.1_Å_eV": {"rev-vdW-DF2": -1.23, "RPBE": -1.16, "BEEF-vdW": -1.33, "r²SCAN+rVV10": -1.28, "range": "0.17 eV, 14% of their mean size", "signs": "agree"}, "in_rev-vdW-DF2": {"move_off_the_site_Å": 2.11, "height_over_the_clean_face's_outermost_atoms_Å": 0.48, "nearest_neighbours_Å": {"Si": [1.59], "Ti": [2.03]}, "bader_charge_e": -0.61, "largest_move_of_a_film_atom_Å": 0.23, "it_and_its_neighbours_Å": "H 0.00 0.00 0.48; Si 1.30 -0.65 -0.15; Ti -0.34 1.50 -0.85"}}, {"site_under_the_outermost_atoms_Å": 0.8, "the_guest_lies": "at the side of the vacancy, whose own cost these energies include", "formation_energy_eV": {"rev-vdW-DF2": 2.61, "RPBE": 2.71, "BEEF-vdW": 2.74, "r²SCAN+rVV10": 2.84, "range": "0.23 eV, 8% of their mean size", "signs": "agree"}, "energy_over_that_at_5.1_Å_eV": {"rev-vdW-DF2": -0.58, "RPBE": -0.56, "BEEF-vdW": -0.7, "r²SCAN+rVV10": -0.61, "range": "0.14 eV, 23% of their mean size", "signs": "agree"}, "in_rev-vdW-DF2": {"move_off_the_site_Å": 2.21, "height_over_the_clean_face's_outermost_atoms_Å": 0.56, "nearest_neighbours_Å": {"Si": [1.61], "Ti": [1.97]}, "bader_charge_e": -0.61, "largest_move_of_a_film_atom_Å": 0.17, "it_and_its_neighbours_Å": "H 0.00 0.00 0.56; Si 1.42 -0.50 -0.03; Ti -0.96 -1.42 -0.42"}}, {"site_under_the_outermost_atoms_Å": 3.1, "the_guest_lies": "at the side of the vacancy, whose own cost these energies include", "formation_energy_eV": {"rev-vdW-DF2": 3.01, "RPBE": 3.08, "BEEF-vdW": 3.25, "r²SCAN+rVV10": 3.21, "range": "0.24 eV, 8% of their mean size", "signs": "agree"}, "energy_over_that_at_5.1_Å_eV": {"rev-vdW-DF2": -0.18, "RPBE": -0.19, "BEEF-vdW": -0.19, "r²SCAN+rVV10": -0.24, "range": "0.06 eV, 30% of their mean size", "signs": "agree"}, "in_rev-vdW-DF2": {"move_off_the_site_Å": 1.96, "height_over_the_clean_face's_outermost_atoms_Å": -1.8, "nearest_neighbours_Å": {"Ti": [1.91, 1.94, 1.97], "Si": [2.3]}, "bader_charge_e": -0.49, "largest_move_of_a_film_atom_Å": 0.18, "it_and_its_neighbours_Å": "H 0.00 0.00 -1.80; Ti 1.40 -0.91 -0.86; Ti -1.40 0.36 -0.50; Ti 0.86 1.57 -2.61; Si 1.40 -0.84 -3.42"}}, {"site_under_the_outermost_atoms_Å": 5.1, "the_guest_lies": "at the side of the vacancy, whose own cost these energies include", "formation_energy_eV": {"rev-vdW-DF2": 3.19, "RPBE": 3.26, "BEEF-vdW": 3.44, "r²SCAN+rVV10": 3.45, "range": "0.26 eV, 8% of their mean size", "signs": "agree"}, "in_rev-vdW-DF2": {"move_off_the_site_Å": 2.03, "height_over_the_clean_face's_outermost_atoms_Å": -4.13, "nearest_neighbours_Å": {"Ti": [1.94, 2.03, 2.05]}, "bader_charge_e": -0.45, "largest_move_of_a_film_atom_Å": 0.17, "it_and_its_neighbours_Å": "H 0.00 0.00 -4.13; Ti 1.02 0.86 -2.72; Ti -0.92 -1.54 -3.18; Ti 1.42 -0.36 -5.58"}}], "run_times": ["rev-vdW-DF2 single points on a crystal at several volumes in VASP, 2 runs (2 to 8 atoms): 539 to 549 s each on 16 vCPUs (AMD EPYC, Intel Xeon).", "RPBE single points on a crystal at several volumes in VASP, 2 runs (2 to 8 atoms): 63 to 211 s each on 16 vCPUs (AMD EPYC, Intel Xeon).", "BEEF-vdW single points on a crystal at several volumes in VASP, 2 runs (2 to 8 atoms): 542 to 566 s each on 16 vCPUs (AMD EPYC, Intel Xeon).", "r²SCAN+rVV10 single points on a crystal at several volumes in VASP, 2 runs (2 to 8 atoms): 160 to 863 s each on 16 vCPUs (AMD EPYC).", "a search with the learned potential PET-MAD, 5 runs (80 atoms): 61 to 87 s each on 16 vCPUs (AMD EPYC).", "rev-vdW-DF2 relaxation of a slab in VASP, with the learned potential PET-MAD choosing the steps, 10 runs (80 atoms): 686 to 1,844 s each on 16 vCPUs (AMD EPYC, Intel Xeon).", "rev-vdW-DF2 single point on a slab in VASP, with Bader's charges by critic2, 14 runs (80 atoms): 1,311 to 4,779 s each on 16 vCPUs (AMD EPYC, Intel Xeon).", "RPBE, BEEF-vdW and r²SCAN+rVV10 single points on a slab in VASP, 5 runs (80 atoms): 4,877 to 12,517 s each on 16 vCPUs (AMD EPYC, Intel Xeon).", "rev-vdW-DF2 test for spin in VASP, 5 runs (80 atoms): 1,170 to 7,686 s each on 16 vCPUs (AMD EPYC).", "rev-vdW-DF2 relaxation of a molecule, and its single points in four functionals, in VASP (2 atoms): 132 s on 16 vCPUs (AMD EPYC)."]}